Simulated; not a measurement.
{"formula": "Y6IrCu2", "space_group": "Immm", "property": "plasma frequency and Fermi velocity", "method": {"name": "r²SCAN", "program": "The DFT code and BoltzTraP2 26.3.1", "known_error": "In our tests on 28 metals, its plasma frequencies missed the measured ones by 13% in the median and were mostly too high, most of all in the magnets Fe and FeSn, at 1.7 and 2.6 times the measured."}, "notes": ["BoltzTraP2 interpolated the bands from 1530 irreducible k-points. The sums over the Fermi surface are at 300 K, without spin–orbit coupling. The plasma frequency is Drude's, unscreened. All electrons are taken to have one mean free path λ, which isn't calculated. Correlations that make electrons heavier are left out."], "structure": {"cell": {"a": 9.483, "b": 9.657, "c": 9.626}, "sites": [["Y", "8l", 0, 0.1742, 0.2553], ["Y", "8m", 0.3295, 0, 0.2978], ["Y", "8n", 0.2613, 0.1821, 0], ["Ir", "2a", 0, 0, 0], ["Ir", "2b", 0, 0.5, 0.5], ["Cu", "4f", 0.3806, 0.5, 0], ["Cu", "4g", 0, 0.3505, 0]], "relaxed_in": "r²SCAN", "starting_structure": "a calculated one from the Alexandria database"}, "values": {"plasma_frequency_eV": 1.94, "rms_fermi_velocity_1e5_m_per_s": 2.07, "resistivity_times_mean_free_path_1e-16_ohm_m2": 29.5, "lowest_plasma_frequency_eV": 1.53, "highest_plasma_frequency_eV": 2.29, "resistivity_times_mean_free_path_along_best_axis_1e-16_ohm_m2": 21.7, "resistivity_times_mean_free_path_along_worst_axis_1e-16_ohm_m2": 45.5}, "ground_state": {"method": "r²SCAN", "program": "dft", "energy_above_hull_meV_per_atom": 53, "magnetic_order": "none"}, "notes_on_the_results": {"notes": ["The plasma frequency is 2.29 eV along a, 1.93 along c and 1.53 along b, with a root mean square of 1.94. On their own k-mesh, these sums have 0.82 states per eV and atom at the Fermi level.", "The resistivity times λ is 21.7 × 10⁻¹⁶ Ω m² along a, 29.9 along c and 45.5 along b, with a harmonic mean of 29.5."]}, "run_times": {"this_property": ["r²SCAN single point with band energies, 10 runs (18 atoms, 96 k-points): from 9 s (bands at 38 k-points) to 2.3 min (bands at 320 k-points) on 16 vCPUs, summing to 12 min.", "BoltzTraP2, band interpolation and Boltzmann transport, 5 runs (18 atoms, 10 bands): from 3 s (216 irreducible k-points) to 16 s (1,530 irreducible k-points) on 4 vCPUs (AMD EPYC), summing to 32 s.", "Together these used 3.3 vCPU-hours."]}}